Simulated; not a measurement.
{"formula": "SrAl3", "space_group": "P6_3/mmc", "property": "electric field gradients and quadrupole couplings", "method": {"name": "r²SCAN", "program": "dft", "known_error": "In our tests on 74 crystals, 83 quadrupole couplings of various elements lay typically 10% from the measured ones, and within 25% four times in five, though small ones can be far off."}, "notes": ["The gradients are for atoms at rest. Vzz is the tensor's principal value of largest size. A coupling is the size of eQVzz/h, for the isotope's tabulated quadrupole moment Q (Stone, IAEA, INDC(NDS)-0833, 2021). A site's number counts its element's sites in the structure's order."], "caution": "Some of these results are doubtful; see the notes after them.", "structure": {"cell": {"a": 5.779, "c": 18.229}, "sites": [["Sr", "2c", "1/3", "2/3", 0.25], ["Sr", "4f", "1/3", "2/3", 0.0374], ["Al", "2a", 0, 0, 0], ["Al", "2b", 0, 0, 0.25], ["Al", "2d", "1/3", "2/3", 0.75], ["Al", "12k", 0.1686, 0.3372, 0.63]], "relaxed_in": "r²SCAN", "starting_structure": "a calculated one from the Alexandria database"}, "values": {"sites": {"Sr1": {"Vzz_1e21_V_per_m2": 2.26, "asymmetry": 0.0, "isotope": "87Sr", "quadrupole_coupling_size_MHz": 16.7, "highest_NQR_line_MHz": 2.78}, "Sr2": {"Vzz_1e21_V_per_m2": -0.41, "asymmetry": 0.0, "isotope": "87Sr", "quadrupole_coupling_size_MHz": 2.99, "highest_NQR_line_MHz": 0.499}, "Al1": {"Vzz_1e21_V_per_m2": 1.65, "asymmetry": 0.0, "Vzz_axis": "along c", "isotope": "27Al", "quadrupole_coupling_size_MHz": 5.84, "highest_NQR_line_MHz": 1.75}, "Al2": {"Vzz_1e21_V_per_m2": -0.98, "asymmetry": 0.0, "Vzz_axis": "along c", "isotope": "27Al", "quadrupole_coupling_size_MHz": 3.48, "highest_NQR_line_MHz": 1.05}, "Al3": {"Vzz_1e21_V_per_m2": -1.86, "asymmetry": 0.0, "Vzz_axis": "along c", "isotope": "27Al", "quadrupole_coupling_size_MHz": 6.6, "highest_NQR_line_MHz": 1.98}, "Al4": {"Vzz_1e21_V_per_m2": 0.59, "asymmetry": 0.59, "Vzz_axis": "at right angles to c", "isotope": "27Al", "quadrupole_coupling_size_MHz": 2.09, "highest_NQR_line_MHz": 0.592}}}, "ground_state": {"method": "r²SCAN", "program": "dft", "energy_above_hull_meV_per_atom": 43, "magnetic_order": "none"}, "notes_on_the_results": {"notes": ["At Al2, a coarser mesh of k-points changes the gradient by 7%.", "At Al4, a coarser mesh of k-points changes the gradient by 6%.", "By Löwdin's projections, Al1's p orbital along the axis of Vzz holds 0.61 electrons, and the two across it 0.77 each on average; Al2's p orbital along the axis of Vzz holds 0.69 electrons, and the two across it 0.68 each on average; Al3's p orbital along the axis of Vzz holds 0.71 electrons, and the two across it 0.67 each on average. These counts move charge from anions to cations, so they compare only between sites with like neighbours, and to about 0.03 electron. In our tests an imbalance of under 0.2 electron followed the gradient poorly.", "At Sr1 and Sr2, a coarser mesh of k-points may change the gradient by up to a quarter, or by 0.04 × 10²¹ V/m² where it is small.", "The remaining notes are on the crystal's structure and ground state.", "Learned potentials relaxed some other structures of this formula and put them higher, and DFT didn't calculate them, so one may still be lower."]}, "run_times": {"this_property": ["r²SCAN single point with electric field gradients, 2 runs (24 atoms): 7 s (243 k-points) and 11 s (484 k-points) on 16 vCPUs (AMD EPYC).", "r²SCAN single point (24 atoms, 243 k-points): 8 s on 16 vCPUs (AMD EPYC).", "Together these used 6.9 vCPU-minutes."]}}